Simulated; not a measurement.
{"formula": "WNi6Pt5", "space_group": "Immm", "property": "a calculation that gave no result", "of": {"calculation": "magnetocrystalline anisotropy", "settings": {"functional": "r2SCAN", "self-consistent": false}}, "method": {"name": "magnetocrystalline anisotropy, for the crystal as relaxed in r²SCAN", "program": "dft"}, "caution": "The crystal's structure or ground state is in some doubt; see the notes after the results.", "structure": {"cell": {"a": 3.809, "b": 7.131, "c": 11.457}, "sites": [["W", "2a", 0, 0, 0], ["Ni", "4h", 0, 0.2526, 0.5], ["Ni", "8l", 0, 0.248, 0.1648], ["Pt", "2d", 0.5, 0, 0.5], ["Pt", "4i", 0, 0, 0.3347], ["Pt", "4j", 0.5, 0, 0.1614]], "relaxed_in": "r²SCAN", "starting_structure": "a calculated one from the Alexandria database"}, "ground_state": {"method": "r²SCAN", "program": "dft", "energy_above_hull_meV_per_atom": 48, "magnetic_order": "ferromagnetic"}, "notes_on_the_results": {"notes": ["The anisotropy is not settled, since spin–orbit coupling cants the spins or mixes the levels too strongly for second variation to hold. Second variation gives K = 1.98 MJ/m³, which isn't given as a value. Spin–orbit coupling is added to the collinear state by second variation. In r²SCAN the spin moments within atomic spheres are W −0.13, Ni1 0.40, Ni2 0.41, Pt1 0.21, Pt2 0.24, Pt3 0.11 μB. The net spin moment gives μ₀M = 0.22 T. The magnetic atoms are taken to be those of Ni1, Ni2, Pt1 and Pt2. The finest k-mesh has 9,720 points, with 94 empty bands and a smearing of 0.1 eV.", "The remaining notes are on the crystal's structure and ground state.", "DFT often gives a metal weak moments that the real one lacks, so this one's may not be real."]}, "run_times": {"this_calculation": ["r²SCAN single point with force-theorem magnetic anisotropy, 3 runs (12 atoms, 360 k-points, spin-polarised): from 99 s to 14 min (9,720-point k-mesh for the non-self-consistent bands) on 16 vCPUs (Intel Xeon), summing to 21 min.", "pymatgen, Ewald sums of magnetic dipoles: 1 s on 4 vCPUs (AMD EPYC).", "Together these used 5.7 vCPU-hours."]}}